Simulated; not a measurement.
{"formula": "CsNaMoO4·2H2O", "space_group": "P2_12_12_1", "property": "orbital make-up of the electronic states", "method": {"name": "r²SCAN, with Löwdin's projections of the states", "program": "our DFT code", "known_error": "In our tests on 61 crystals, our DFT code and VASP agreed within 0.05 eV on a centre and 1 point on a share nine times in ten, but another choice of orbitals often changes a share by 10 to 60% of itself, and typically moves a centre by 0.1 eV, or by 0.3 for an early metal's d and 0.7 for a metal's p."}, "notes": ["Our DFT code projects the states on free atoms' orbitals, made orthogonal by Löwdin's method, and our own script averages over energy, so counts and shares are approximate.", "A shell's centre is the mean energy of the middle 80% of its filled states, over all its element's atoms, and its marks are the means around their 10% and 90% points. Its count includes its share of the bonds, so a formally empty shell has one too.", "What a shell has below the lowest energy that is counted, as in the 2s bands of N, O and F, is left out, so its count can be short.", "Energies are from the valence-band top, and states are counted down to −12 eV, or −17 for Cs 5p. A shell may have gaps between its marks, so its centre is a mean and needn't be a level. Weight in a distant band can pull a mark far out, and the centre too.", "The shares of the highest filled and the lowest empty state are means over any states that are degenerate with them. Those within 0.3 eV can differ, since a flatter band nearby can outweigh that state.", "The rest of the states lies in shells that aren't named, such as most elements' outer s, or in no orbital, as between the atoms. Most metals' empty p shells aren't projected on, so their neighbours' counts and shares take in part of that weight.", "The empty d shell of Cs isn't projected on, so the other atoms' shares take in part of that weight.", "These states are calculated without spin–orbit coupling, which would split Cs 5p.", "The remaining notes are on the crystal's structure and ground state.", "In a wide-gap oxide of Ti, V, Nb, Ta, Mo or W, the gap in r²SCAN is typically 0 to 15% below the measured edge of absorption, by our tests."], "structure": {"cell": {"a": 6.356, "b": 8.594, "c": 13.627}, "sites": [["Cs", "4a", 0.0659, 0.1442, 0.1406], ["Na", "4a", 0.1318, 0.2405, 0.4934], ["Mo", "4a", 0.0604, 0.089, 0.8608], ["O", "4a", 0.0395, 0.2675, 0.9246], ["O", "4a", 0.1001, 0.9396, 0.9478], ["O", "4a", 0.1209, 0.578, 0.9121], ["O", "4a", 0.1303, 0.707, 0.1288], ["O", "4a", 0.1766, 0.5569, 0.7056], ["O", "4a", 0.2262, 0.9004, 0.2782], ["H", "4a", 0.1332, 0.5848, 0.8407], ["H", "4a", 0.0909, 0.4671, 0.9228], ["H", "4a", 0.1709, 0.7801, 0.181], ["H", "4a", 0.1825, 0.6065, 0.1527]], "relaxed_in": "r²SCAN", "starting_structure": "a measured one from the Crystallography Open Database"}, "values": {"filled_shells": {"Cs 5p": {"electrons_per_atom": 6.0, "centre_eV": -5.52, "lower_mark_eV": -5.6, "upper_mark_eV": -4.5}, "Mo 4d": {"electrons_per_atom": 3.5, "centre_eV": -2.83, "lower_mark_eV": -3.8, "upper_mark_eV": -2.5}, "O 2p": {"electrons_per_atom": 4.9, "centre_eV": -1.65, "lower_mark_eV": -5.1, "upper_mark_eV": -0.2}, "H 1s": {"electrons_per_atom": 0.4, "centre_eV": -6.01, "lower_mark_eV": -6.5, "upper_mark_eV": -3.5}}, "shares_within_0.3_eV_of_the_valence_band_top_percent": {"O 2p": 98, "the rest": 2}, "shares_within_0.3_eV_of_the_conduction_band_bottom_percent": {"Mo 4d": 55, "O 2p": 37, "H 1s": 1, "the rest": 7}, "shares_of_the_highest_filled_state_percent": {"O 2p": 97, "the rest": 3}, "shares_of_the_lowest_empty_state_percent": {"Mo 4d": 53, "O 2p": 34, "H 1s": 3, "the rest": 10}}, "ground_state": {"method": "r²SCAN", "program": "our DFT code", "energy_above_hull_meV_per_atom": 0, "magnetic_order": "none"}, "notes_on_the_results": {"notes": ["The highest energy at which Cs 5p holds most of the states is −5.37 eV, and the next band begins 1.40 eV above that."]}, "run_times": {"this_property": ["Our DFT code, r²SCAN single point with density of states (52 atoms, 36 k-points, 252-point k-mesh for the density of states): 2.9 min on 16 vCPUs (AMD EPYC)."]}}